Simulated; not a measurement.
{"formula": "Ti2PtAuAl2", "space_group": "P-6m2", "property": "optical response and colour of a metal", "method": {"name": "r²SCAN", "program": "dft", "known_error": "In our tests on 21 metals, its reflectance near 633 nm missed the measured one by 4 percentage points in the median, but by 19 to 28 in copper, TiN and AuAl₂, and in an earlier test by 38 in VN."}, "notes": ["The spectrum is that of independent particles, without local fields or spin–orbit coupling. The free electrons' damping isn't calculated, but taken as 0.1 eV. The transitions between bands are smeared by 0.1 eV, and their lifetimes, which would smooth peaks and dips, are left out.", "A reflectance is a flat surface's at normal incidence, and the colour is that of its mirror reflection in daylight. They and ε are means over polarisations. The film is free-standing and has that mean ε, and the sunlight is AM1.5G. The sphere is far smaller than the wavelength, and a value for a range is a mean over photon energy.", "These are the figures of the magnetic order that is given, and can change much with that order. The plasma energy and colour can be far off if the moments are false.", "The lowest plasmon is taken as the first energy at which ε₁ rises through zero with an ε₂ under 2, or under 5 if that zero is sharp. The strongest peak of energy loss can lie far higher. Over 8 eV ε₁ often grazes zero, so the plasmon can be many eV wide, and another zero could have counted. Its energy hasn't been tested against measurement.", "The remaining notes are on the crystal's structure and ground state.", "r²SCAN can give a metal moments that are too large, or that the real one lacks, and can choose the wrong order."], "structure": {"cell": {"a": 4.394, "c": 5.697}, "sites": [["Ti", "2g", 0, 0, 0.2403], ["Pt", "1c", "1/3", "2/3", 0], ["Au", "1f", "2/3", "1/3", 0.5], ["Al", "1d", "1/3", "2/3", 0.5], ["Al", "1e", "2/3", "1/3", 0]], "relaxed_in": "r²SCAN", "starting_structure": "a calculated one from the Open Quantum Materials Database"}, "values": {"unscreened_plasma_energy_of_free_electrons_eV": 3.92, "least_unscreened_plasma_energy_over_polarisations_eV": 3.4, "polarisation_of_plasmon_and_onset": "along c", "lowest_plasmon_eV": 15.86, "interband_onset_eV": null, "reflectance_percent": {"450 nm": 46, "550 nm": 52, "633 nm": 54, "650 nm": 54}, "permittivity_at_633_nm": {"ε1": -0.08, "ε2": 20}, "interband_ε2": {"0.5 eV": 29, "0.75 eV": 32, "1 eV": 34, "1.25 eV": 28, "1.5 eV": 23, "2 eV": 20, "3 eV": 10, "5 eV": 11}, "plasmonic_quality_−ε1/ε2_at_633_nm": 0.0, "colour_CIELAB": {"L*": 77, "a*": 0, "b*": 6, "C*": 6}, "sunlight_absorbed_by_an_opaque_piece_percent": 45, "daylight_through_a_10_nm_film_percent": 26, "width_of_hyperbolic_range_eV": 0.0, "absorption_of_a_small_sphere_in_water_um2_per_um3": {"400 to 700 nm": 17, "700 to 1350 nm": 5.1}, "mean_interband_ε2_from_800_to_2500_nm": 30}, "ground_state": {"method": "r²SCAN", "program": "dft", "energy_above_hull_meV_per_atom": 0, "magnetic_order": "ferromagnetic"}, "notes_on_the_results": {"notes": ["The free electrons' plasma energy is 3.92 eV (3.4 across c and 4.8 along c). The plasmon is given for light polarised along c, where the crystal conducts best. That polarisation's ε₁ first rises through zero at 2.95 eV, but with an ε₂ of 8.5 that is too damped to count as a plasmon. The lowest zero that is sharp, or has little loss, is the plasmon at 15.86 eV.", "Up to 8 eV, the mean ε₂ of the transitions between bands has local peaks of 37 at 0.9 eV and 17 at 4.5 eV. For light polarised along c, the ε₂ of the transitions between bands is already over 1 at 0.3 eV, the lowest energy that is looked at, so no onset is given. A clear window, in which it stays under 1 just above the plasmon, is looked for only where the plasmon lies under 5 eV.", "At 633 nm, by axis, ε is 2.2 + 20i across c and −4.7 + 22i along c. Depending on the polarisation, it reflects 52% across c and 59% along c, a contrast of 8 points by the unrounded values.", "Between 0.5 and 5 eV, a small sphere of it in water absorbs with its most prominent peak at 3.36 eV, where its cross-section for each volume is 27 μm² per μm³ and ε is 1.8 + 10i for the polarisation that absorbs most. By 5 eV that cross-section has risen further, to 45. The sphere's plasmon needs ε₁ near −3.5 and a small ε₂.", "From 0.59 eV to 2.94 eV, ε₁ is negative for one polarisation and positive for another. But to count as hyperbolic it has to be larger in size than ε₂ in both, and no such range is 0.05 eV wide. Within that stretch it comes nearest at 0.72 eV, where ε is 9.3 + 33i across c and −12 + 37i along c."]}, "run_times": {"this_property": ["r²SCAN single point with independent-particle optics (6 atoms, 12×12×12 k-mesh, 80 bands, k·p interpolation between the k-points, spin-polarised): 2.3 min on 4 vCPUs (AMD EPYC)."]}}